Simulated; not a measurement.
{"material": "amorphous SiO₂/largely crystalline HfO₂ with an oxide layer of 50% Lu and 50% P", "family": "dipole layers between amorphous silica and largely crystalline hafnia", "design": {"dopant": "P", "codopant": "Lu", "share": 50}, "added_cations_1e14_per_cm2": {"Lu": 3.63, "P": 3.63}, "method": "Learned potentials made this structure. NEP89 quenched the two films, and PET-MAD relaxed them, and then, with every mass set to 25 u, melted the middle of the stack at 5000 K, held it at 3200 K for 4.5 ps, cooled it to 1400 K in 9 ps and then to 100 K, and relaxed it. r²SCAN at 500 eV (PAW, Γ point, dipole correction) then relaxed it for up to 12 steps, towards 0.12 eV/Å. Atoms tagged 0 stayed where the potentials put them, and those tagged 2 moved as one body. The undoped stacks' and crystalline oxides' values were calculated beforehand in the DFT code, with the same PAW files. A threshold shift is the vacuum step of a blank, which is the same stack with a layer of HfO₂, less this stack's. In trials with P alone, no chain of bonds joined the silica to the hafnia in 3 of 16 cells. The shift of such a cell is that of two separate faces with the oxide between them, and not of a bonded gate stack.", "check_against_measurements": "This method missed its check: for six elements, differences between mean shifts were 0.32 V off, where 0.25 was allowed and predicting no change gives 0.44. That supports a large change's direction, and not its size. The other quantities are unchecked. No measured shift was compared for Lu. No measured shift was compared for P.", "limits": "There is no silicon channel, gate metal or fixed charge, and the layer was put at the interface by hand. The potentials have no explicit long-range electrostatics. PET-MAD's energies favour large dipoles more than r²SCAN's do, so it probably exaggerates differences between layers. The slab's free faces can set its gap. The melt's height is fixed by an assumed volume for each oxide, which the added thickness mostly repeats.", "note": "This is one small glass. Its step scatters from glass to glass by 0.6 to 1.2 V, depending on the layer, so only the mean of many is a prediction. A state's shares are as the DFT code divides it among the atoms, and another division would give other shares.", "zero_of_the_shifts": "The blank only adds HfO₂ to HfO₂, which should shift nothing, yet its vacuum step lies 0.26 ± 0.05 V from that of the stack with no layer, for an unknown cause. So the zero of these shifts is unsure by about that much, and those from the blank were mostly more negative than the measured ones.", "threshold_shift_of_all_cells_V": {"mean": -0.295, "standard_error": 0.094, "cells": 126, "mean_from_the_stack_with_no_layer": -0.034}, "r2SCAN": {"vacuum_step_hafnia_less_silica_eV": -0.253, "slab_gap_eV": 3.666, "highest_filled_state_shares": {"O": 0.96, "Si": 0.0, "Hf": 0.04, "P": 0.0, "Lu": 0.0}, "lowest_empty_state_shares": {"O": 0.55, "Si": 0.44, "Hf": 0.0, "P": 0.0, "Lu": 0.01}, "threshold_shift_V": -1.292, "largest_force_left_eV_per_angstrom": 0.113, "dopants": {"Lu": {"effective_coordination_number": 5.22, "oxygen_bond_angstrom": 2.202, "share_of_its_oxygens_on_Si": 0.43, "share_of_its_oxygens_on_Hf": 0.48}, "P": {"effective_coordination_number": 3.97, "oxygen_bond_angstrom": 1.533, "share_of_its_oxygens_on_Si": 0.31, "share_of_its_oxygens_on_Hf": 0.38}}, "Si_O_Si_bridges": 40, "oxygens_on_one_Si": 16, "O_O_bonds": 0}, "structure_from_the_learned_potentials": {"cell_angstrom": [10.5, 10.5, 30.0], "elements": "O Si Si Si O O O Si O O O O O O O Si O O Si Si O O Si O O Si O O Si O Si O Si O Si O O O Si O O O O O Si Si O O O Si O O O O Si O O Si O O O O O Si O Si O Si Si Si O O O O O Hf O Hf O O Hf Hf Hf Hf Hf O O O Hf O O O O Hf O Hf O O O O O O O O O O O O O Hf O Hf Hf O Hf Hf O O O O Hf Hf O O O Hf O O Hf O Hf Hf Hf O O O Hf O O O O Hf O O O O P P O O O Lu O Lu O O O O O Lu P Lu O O P O O O", "tags": "111010100110101011000100100011101000011111101111011010101000010100111010111121111111212121222221221212221222122122211111211122211122221122122121111111111111111111111111", "positions_angstrom": [[2.665, 9.411, 11.716], [6.657, 9.063, 10.648], [1.699, 5.168, 14.612], [6.634, 8.382, 7.626], [7.078, 6.841, 18.864], [3.826, 2.789, 8.941], [7.802, 10.22, 11.025], [9.465, 2.589, 8.394], [0.504, 2.255, 7.93], [8.301, 8.031, 16.561], [0.463, 5.922, 10.656], [0.215, 10.23, 7.888], [5.309, 9.598, 11.345], [9.564, 5.928, 6.207], [6.984, 2.253, 11.384], [0.152, 10.073, 6.252], [9.243, 1.483, 12.442], [6.386, 4.856, 11.792], [8.408, 1.641, 5.957], [4.251, 2.934, 7.401], [5.741, 6.997, 7.628], [3.067, 1.362, 15.275], [5.97, 5.375, 7.549], [7.142, 5.053, 6.485], [6.5, 7.226, 10.847], [5.689, 0.572, 6.219], [8.088, 7.968, 7.083], [10.138, 7.206, 8.517], [0.552, 9.905, 15.733], [0.404, 4.568, 15.425], [5.966, 5.637, 10.384], [8.391, 1.663, 7.592], [3.717, 3.793, 10.259], [6.766, 9.087, 9.068], [2.854, 0.858, 6.265], [1.548, 0.157, 5.593], [4.211, 0.313, 5.549], [1.332, 0.411, 10.066], [0.495, 7.35, 9.872], [9.676, 6.816, 18.294], [4.354, 5.341, 10.197], [1.99, 6.57, 15.327], [2.18, 3.994, 10.699], [4.683, 4.481, 7.102], [1.545, 9.361, 10.57], [4.111, 9.17, 12.382], [8.445, 7.667, 20.973], [9.151, 2.017, 9.91], [3.076, 2.492, 6.34], [8.205, 6.828, 17.641], [0.036, 3.553, 12.032], [6.43, 4.784, 8.985], [1.941, 8.106, 9.535], [9.149, 4.119, 7.997], [8.191, 8.98, 15.261], [2.651, 0.53, 7.875], [1.562, 5.411, 13.001], [9.586, 7.378, 6.984], [9.504, 0.503, 5.559], [8.792, 3.213, 5.558], [6.974, 1.133, 5.368], [4.519, 3.028, 11.418], [6.045, 9.573, 6.713], [5.943, 3.216, 12.178], [5.433, 1.809, 7.256], [8.686, 4.574, 6.504], [0.97, 8.885, 16.94], [8.268, 1.315, 11.12], [1.08, 4.755, 11.615], [1.196, 0.878, 8.509], [8.747, 3.635, 13.77], [10.424, 8.464, 6.086], [8.747, 2.003, 21.001], [10.319, 3.244, 17.576], [1.829, 3.286, 20.153], [3.693, 2.685, 19.338], [10.232, 1.197, 22.816], [2.277, 5.274, 20.274], [4.915, 10.14, 20.009], [1.932, 6.081, 18.518], [1.401, 2.781, 16.223], [9.947, 3.29, 19.579], [9.704, 0.043, 20.852], [6.608, 8.56, 20.105], [6.732, 4.976, 24.205], [4.268, 6.815, 16.815], [4.984, 8.928, 24.569], [5.071, 2.2, 20.937], [4.984, 7.56, 23.099], [2.993, 8.771, 18.569], [3.228, 3.726, 22.619], [6.732, 6.444, 22.81], [10.236, 3.726, 22.622], [10.232, 4.975, 24.208], [3.23, 1.197, 22.814], [4.592, 10.063, 17.877], [4.98, 3.679, 24.57], [1.485, 8.925, 24.571], [6.388, 6.724, 15.541], [10.231, 6.445, 22.815], [4.111, 4.727, 19.672], [1.484, 3.678, 24.582], [1.482, 0.868, 24.631], [8.482, 0.871, 24.63], [1.748, 10.276, 20.633], [8.479, 6.123, 24.628], [6.739, 3.724, 22.622], [4.983, 0.869, 24.624], [3.66, 9.495, 16.033], [4.983, 2.31, 23.098], [6.74, 8.973, 22.616], [1.261, 10.354, 18.604], [1.482, 7.56, 23.096], [1.481, 6.121, 24.629], [8.483, 7.562, 23.097], [10.164, 7.138, 20.133], [5.448, 1.003, 16.559], [7.946, 5.328, 17.083], [5.579, 2.689, 18.584], [1.658, 7.312, 20.935], [10.232, 10.222, 24.202], [3.33, 9.071, 20.596], [10.3, 9.138, 19.51], [7.481, 10.391, 15.77], [3.234, 6.446, 22.814], [6.735, 10.225, 24.201], [10.234, 8.974, 22.615], [7.755, 10.292, 20.411], [6.86, 1.786, 19.979], [4.934, 7.698, 20.939], [1.482, 2.312, 23.105], [8.484, 2.314, 23.103], [3.232, 10.221, 24.201], [8.488, 3.68, 24.58], [10.494, 1.242, 19.406], [0.077, 5.12, 20.228], [3.231, 4.974, 24.206], [6.736, 1.196, 22.811], [2.911, 3.161, 17.395], [4.984, 6.122, 24.632], [8.486, 8.928, 24.572], [2.349, 7.317, 17.113], [3.232, 8.973, 22.614], [0.706, 0.774, 16.631], [5.761, 2.981, 13.719], [7.461, 0.924, 18.101], [9.825, 2.742, 13.197], [7.012, 1.068, 16.658], [7.534, 8.38, 13.935], [7.907, 3.574, 19.38], [4.453, 7.75, 12.956], [4.592, 3.043, 15.451], [6.146, 9.014, 18.191], [6.202, 6.797, 13.41], [1.73, 9.891, 14.556], [4.622, 5.471, 14.537], [5.4, 4.652, 16.709], [3.052, 0.863, 18.502], [0.097, 8.606, 10.898], [6.223, 4.776, 18.729], [3.166, 10.397, 14.895], [8.919, 3.912, 15.987], [4.066, 10.273, 13.647], [7.439, 2.384, 16.052], [5.139, 5.952, 15.894], [2.643, 3.858, 14.867], [9.719, 9.52, 14.973], [0.252, 2.202, 14.269]]}, "structure_after_r2SCAN": {"cell_angstrom": [10.5, 10.5, 30.0], "elements": "O Si Si Si O O O Si O O O O O O O Si O O Si Si O O Si O O Si O O Si O Si O Si O Si O O O Si O O O O O Si Si O O O Si O O O O Si O O Si O O O O O Si O Si O Si Si Si O O O O O Hf O Hf O O Hf Hf Hf Hf Hf O O O Hf O O O O Hf O Hf O O O O O O O O O O O O O Hf O Hf Hf O Hf Hf O O O O Hf Hf O O O Hf O O Hf O Hf Hf Hf O O O Hf O O O O Hf O O O O P P O O O Lu O Lu O O O O O Lu P Lu O O P O O O", "tags": "111010100110101011000100100011101000011111101111011010101000010100111010111121111111212121222221221212221222122122211111211122211122221122122121111111111111111111111111", "positions_angstrom": [[2.736, 9.353, 11.638], [6.724, 9.015, 10.642], [1.84, 5.094, 14.467], [6.634, 8.382, 7.626], [7.351, 6.727, 18.586], [3.826, 2.789, 8.941], [7.871, 10.164, 11.015], [9.465, 2.589, 8.394], [0.504, 2.255, 7.93], [8.606, 7.926, 16.277], [0.489, 5.895, 10.574], [0.215, 10.23, 7.888], [5.357, 9.578, 11.246], [9.564, 5.928, 6.207], [6.993, 2.195, 11.315], [0.152, 10.073, 6.252], [9.267, 1.447, 12.392], [6.447, 4.808, 11.75], [8.408, 1.641, 5.957], [4.251, 2.934, 7.401], [5.741, 6.997, 7.628], [3.222, 1.351, 15.115], [5.97, 5.375, 7.549], [7.142, 5.053, 6.485], [6.561, 7.191, 10.802], [5.689, 0.572, 6.219], [8.088, 7.968, 7.083], [10.138, 7.206, 8.517], [0.698, 9.867, 15.489], [0.584, 4.499, 15.333], [5.992, 5.623, 10.382], [8.391, 1.663, 7.592], [3.749, 3.791, 10.251], [6.766, 9.087, 9.068], [2.854, 0.858, 6.265], [1.548, 0.157, 5.593], [4.211, 0.313, 5.549], [1.344, 0.396, 10.058], [0.532, 7.342, 9.842], [9.932, 6.635, 17.983], [4.378, 5.342, 10.213], [2.136, 6.522, 15.112], [2.196, 3.963, 10.592], [4.683, 4.481, 7.102], [1.586, 9.341, 10.536], [4.19, 9.132, 12.288], [8.684, 7.47, 20.694], [9.168, 1.986, 9.887], [3.076, 2.492, 6.34], [8.446, 6.71, 17.335], [0.055, 3.496, 11.869], [6.43, 4.784, 8.985], [1.953, 8.112, 9.458], [9.149, 4.119, 7.997], [8.387, 8.887, 14.999], [2.651, 0.53, 7.875], [1.608, 5.336, 12.875], [9.586, 7.378, 6.984], [9.504, 0.503, 5.559], [8.792, 3.213, 5.558], [6.974, 1.133, 5.368], [4.547, 3.022, 11.405], [6.045, 9.573, 6.713], [5.989, 3.175, 12.135], [5.433, 1.809, 7.256], [8.686, 4.574, 6.504], [1.075, 8.806, 16.666], [8.287, 1.265, 11.085], [1.098, 4.709, 11.503], [1.196, 0.878, 8.509], [8.853, 3.637, 13.663], [10.424, 8.464, 6.086], [8.962, 1.807, 20.745], [10.552, 3.111, 17.43], [2.048, 3.084, 19.948], [3.936, 2.504, 19.125], [10.459, 0.962, 22.543], [2.5, 5.068, 20.109], [5.089, 9.892, 19.736], [2.095, 5.874, 18.357], [1.609, 2.704, 16.055], [10.189, 3.107, 19.418], [9.929, -0.176, 20.595], [6.813, 8.404, 19.836], [6.959, 4.741, 23.932], [4.281, 6.827, 16.716], [5.21, 8.693, 24.296], [5.314, 1.964, 20.651], [5.21, 7.325, 22.826], [3.084, 8.623, 18.308], [3.455, 3.491, 22.346], [6.959, 6.209, 22.537], [10.462, 3.49, 22.349], [10.458, 4.74, 23.934], [3.457, 0.962, 22.54], [4.762, 9.833, 17.624], [5.206, 3.444, 24.296], [1.712, 8.69, 24.298], [6.41, 6.897, 15.499], [10.458, 6.21, 22.541], [4.328, 4.551, 19.518], [1.711, 3.443, 24.308], [1.708, 0.633, 24.358], [8.709, 0.636, 24.357], [1.976, 10.093, 20.396], [8.705, 5.888, 24.355], [6.966, 3.489, 22.348], [5.21, 0.634, 24.35], [3.771, 9.44, 15.8], [5.21, 2.075, 22.825], [6.966, 8.738, 22.342], [1.48, 10.219, 18.351], [1.708, 7.325, 22.823], [1.708, 5.886, 24.355], [8.71, 7.327, 22.824], [10.392, 6.942, 19.844], [5.602, 0.854, 16.382], [8.116, 5.245, 16.743], [5.804, 2.6, 18.311], [1.885, 7.133, 20.684], [10.459, 9.987, 23.929], [3.499, 8.824, 20.335], [10.555, 8.949, 19.25], [7.576, 10.235, 15.507], [3.461, 6.21, 22.541], [6.961, 9.99, 23.928], [10.461, 8.739, 22.342], [7.972, 10.115, 20.133], [7.113, 1.627, 19.69], [5.163, 7.473, 20.662], [1.708, 2.078, 22.832], [8.711, 2.079, 22.83], [3.458, 9.986, 23.927], [8.714, 3.444, 24.307], [10.721, 1.062, 19.203], [0.286, 4.944, 20.028], [3.458, 4.739, 23.932], [6.963, 0.961, 22.538], [3.15, 3.074, 17.203], [5.211, 5.887, 24.358], [8.712, 8.693, 24.299], [2.325, 7.16, 16.953], [3.458, 8.738, 22.341], [0.877, 0.708, 16.418], [5.866, 2.943, 13.673], [7.682, 0.773, 17.84], [9.895, 2.714, 13.077], [7.161, 0.912, 16.417], [7.738, 8.245, 13.687], [8.147, 3.438, 19.149], [4.546, 7.717, 12.867], [4.766, 3.03, 15.469], [6.377, 8.875, 17.914], [6.287, 6.73, 13.342], [1.87, 9.914, 14.317], [4.785, 5.451, 14.487], [5.538, 4.735, 16.662], [3.276, 0.718, 18.257], [0.158, 8.57, 10.899], [6.445, 4.68, 18.614], [3.302, 10.394, 14.713], [9.119, 3.724, 15.866], [4.212, 10.294, 13.475], [7.586, 2.228, 15.813], [5.234, 6.015, 15.84], [2.819, 3.812, 14.698], [9.868, 9.531, 14.695], [0.358, 2.189, 14.118]]}, "run_times": ["melt and quench of 2 cells with the learned potential PET-MAD, 64 runs (168 atoms): 2,691 to 5,800 s each on 4 vCPUs (AMD EPYC, Intel Xeon).", "r²SCAN relaxation, 128 runs (168 atoms): 142 to 1,393 s each on 16 vCPUs (AMD EPYC, Intel Xeon).", "HSE06 single point, 4 runs (168 atoms): 432 to 876 s each on 16 vCPUs (AMD EPYC, Intel Xeon)."]}